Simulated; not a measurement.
{"formula": "NaMgSnCl6", "space_group": "P-31c", "property": "magnetic ground state among collinear orders", "method": {"name": "r²SCAN+rVV10", "program": "dft", "known_error": "On insulators without a U in our tests, it told rightly whether a magnet has a net moment or is an antiferromagnet in 124 of 135, missed measured ordered moments by 0.4 μB on average, and gave an order to 9 of 22 that really have none. Its competing phases and elements may have used any of our builds. Put on one zero, their energies agreed within 0.13 meV per atom in nine of ten, but about one magnetic run in fifty ended in another state."}, "notes": ["The moments are spins alone, and a site's is that within a sphere whose radius is about 0.4 of its atom's shortest bond.", "The values with spin–orbit coupling rest on a further run, with no atom moved and the spins started along c. All the others leave it out."], "caution": "Some of these results are doubtful; see the notes after them.", "structure": {"cell": {"a": 6.53, "c": 12.08}, "sites": [["Na", "2b", 0, 0, 0], ["Mg", "2c", "1/3", "2/3", 0.25], ["Sn", "2d", "2/3", "1/3", 0.25], ["Cl", "12i", 0.0138, 0.3612, 0.1303]], "relaxed_in": "r²SCAN+rVV10", "starting_structure": "a calculated one from the Alexandria database"}, "values": {"magnetic_order": "ferromagnetic", "kind_of_order_is_decided_in_this_method": false, "net_moment_μB_per_formula_unit": 1.0, "magnetisation_T": 0.052, "site_moments_μB": {"Sn": 0.27, "Cl": 0.09}, "with_spin_orbit": {"sizes_of_spin_moments_μB": {"Sn": 0.27}, "net_spin_moment_μB_per_formula_unit": 1.0}, "without_it_on_the_same_k_points": {"sizes_of_spin_moments_μB": {"Sn": 0.27}, "net_spin_moment_μB_per_formula_unit": 1.0}, "list_of_orders": [{"order": "parallel spins", "energy_meV_per_magnetic_atom": 0}, {"order": "spins opposed in none of the Sn–Sn pairs at 6.53 Å and half at 7.12 Å", "energy_meV_per_magnetic_atom": 0.1}, {"order": "spins opposed in none of the Sn–Sn pairs at 6.53 Å and all at 7.12 Å", "energy_meV_per_magnetic_atom": 0.3}, {"order": "spins opposed in 2/3 of the Sn–Sn pairs at 6.53 Å and 1/3 at 7.12 Å", "energy_meV_per_magnetic_atom": 0.3}]}, "ground_state": {"method": "r²SCAN+rVV10", "program": "dft", "energy_above_hull_meV_per_atom": 76}, "notes_on_the_results": {"notes": ["By their coarse meshes of k-points, the list's energies can be several meV off.", "The magnetic order is undecided, since the lowest states are too close to rank with confidence. One of them has opposed spins and no net moment, and the values are for another.", "This is the lowest state found from seven collinear starts. The list's distances and energies, per Sn, are from rougher runs with fewer k-points, on the structure relaxed from parallel spins. The gap depends on the order: in r²SCAN+rVV10 and on the same k-points, another state, with opposed spins and no net moment, has a gap that is 0.09 eV wider. The list leaves out further states, from +0.4 up.", "In r²SCAN+rVV10, a gap as narrow as this crystal's is often half the real one, or less.", "By the formula's charges, its Sn has a partly filled s shell, so in the real crystal those ions may split into two valences, and have no moments. In our tests the lowest forms of BaBiO₃, SrBiO₃ and BiO₂ had two Bi sites and no moments."]}}